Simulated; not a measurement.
{"formula": "Na3Al(HPO4)(PO4)(OH)", "space_group": "C2/m", "property": "spin–orbit splittings at the band edges", "method": {"name": "r²SCAN with spin–orbit coupling", "program": "dft", "known_error": "In our tests on 11 semiconductors with no atom heavier than tellurium, r²SCAN's split-off energies were typically 5% under the measured ones (in Carrier and Wei, arXiv:cond-mat/0403409), while its gaps are usually too narrow, and its spin splittings have had only one test against measurement (Sakano et al., arXiv:1205.3005)."}, "notes": ["The bands, and so the gap, were made self-consistent with spin–orbit coupling, with no atom moved.", "The crystal has an inversion, which with time reversal keeps every level twofold, so no band's spins are split.", "Coordinates of k are in the reciprocal axes of the conventional cell.", "The remaining notes are on the crystal's structure and ground state.", "The gap in r²SCAN is typically 20 to 30% too narrow, by our tests."], "values": {"r²SCAN_gap_without_the_coupling_eV": 5.31, "r²SCAN_gap_with_the_coupling_eV": 5.31, "valence_top_at": "near k = (0, 0.28, 0.01)", "conduction_bottom_at": "Γ", "valence_spin_splitting_meV": 0, "valence_spin_splitting_coefficient_α_eV_Å": 0, "conduction_spin_splitting_meV": 0, "conduction_spin_splitting_coefficient_α_eV_Å": 0}, "structure": {"cell": {"a": 15.23, "b": 7.046, "c": 7.018, "beta": 96.65}, "sites": [["Na", "4e", 0.25, 0.25, 0], ["Na", "4h", 0, 0.2349, 0.5], ["Na", "4i", 0.3874, 0, 0.7866], ["Al", "4f", 0.25, 0.25, 0.5], ["H", "4i", 0.0612, 0, 0.8971], ["H", "4i", 0.1916, 0, 0.6789], ["P", "4i", 0.1201, 0, 0.207], ["P", "4i", 0.3782, 0, 0.2752], ["O", "4i", 0.0264, 0, 0.2604], ["O", "4i", 0.1197, 0, 0.9791], ["O", "4i", 0.2414, 0, 0.6059], ["O", "4i", 0.3338, 0, 0.0697], ["O", "4i", 0.4781, 0, 0.2876], ["O", "8j", 0.1511, 0.321, 0.6163], ["O", "8j", 0.1715, 0.1799, 0.2733]], "relaxed_in": "r²SCAN", "starting_structure": "a calculated one from the Materials Project"}, "ground_state": {"method": "r²SCAN", "program": "dft", "energy_above_hull_meV_per_atom": 0, "magnetic_order": "none"}, "notes_on_the_results": {"notes": ["Without the coupling, neither edge is a threefold level that lies clear of the other bands, so no split-off energy is given."]}, "run_times": {"this_property": ["r²SCAN+SOC single point with band energies (34 atoms, 36 k-points, with a search for the band edges over many further k-points): 26 s on 16 vCPUs (AMD EPYC)."]}}